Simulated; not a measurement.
{"formula": "Ra2EuTeO6", "space_group": "Fm-3m", "property": "Mössbauer parameters", "of": {"nucleus": "151Eu"}, "method": {"name": "r²SCAN", "program": "dft", "known_error": "In our tests its isomer shifts missed 26 measured ones by 1.3 mm/s on average, of a range of 14."}, "notes": ["The parameters are for atoms at rest. Velocities are for the γ ray of 21.54 keV.", "The isomer shift is against EuF₃, from the density at the nucleus by a straight line that is fitted to the measured shifts of 26 sites. It spreads the shifts of Eu(II) about half as widely again as they are measured. For Eu(III) it has held only in oxides and a fluoride. Beside Cl and Br, r²SCAN left that ion partly divalent, and its shift 4 mm/s too low.", "In a metal, Eu that is really trivalent or of intermediate valence can come out too nearly divalent, with a shift that is several mm/s too low.", "The values leave out spin–orbit coupling.", "The remaining notes are on the crystal's structure and ground state.", "Nearly all the compounds of Ra from which the hull is built are copies of like elements' compounds, so a missing competing phase is likelier than usual.", "r²SCAN can make the volume of a compound of divalent Eu 5% too small.", "r²SCAN can choose the wrong magnetic order in a metal."], "caution": "The crystal's structure or ground state is in some doubt; see the notes after the results.", "values": {"sites": {"Eu": {"isomer_shift_mm_per_s": -9.8, "quadrupole_coupling_mm_per_s": 0}}}, "structure": {"cell": {"a": 8.69}, "sites": [["Ra", "8c", 0.25, 0.25, 0.25], ["Eu", "4a", 0, 0, 0], ["Te", "4b", 0.5, 0.5, 0.5], ["O", "24e", 0.2739, 0, 0]], "relaxed_in": "r²SCAN", "starting_structure": "a guess, made by putting other elements into another crystal's structure, with its cell estimated from like compounds, by learned potentials and a fit to DFT's volumes"}, "ground_state": {"method": "r²SCAN", "program": "dft", "energy_above_hull_meV_per_atom": 0, "magnetic_order": "ferromagnetic", "kind_of_order_is_decided_in_this_method": false}, "notes_on_the_results": {"notes": ["No hyperfine field is given, since in our tests at Eu and Gd its contact part was 3 to 8 times the whole measured field.", "The remaining notes are on the crystal's structure and ground state.", "The crystal's relaxation began in space group R-3 with 10 atoms in the primitive cell, and ended within 0.03 Å of the higher symmetry of space group Fm-3m.", "The magnetic order is undecided, since the lowest states are too close to rank with confidence.", "r²SCAN puts europium's filled 4f states too high, which often closes a gap, and then makes its magnetic order unreliable. In that functional the crystal's electrons nearly fill whole bands, so the real one may well be a semiconductor.", "Spin–orbit coupling takes the ground state's density of states at the Fermi level from 0.10 to 0.00 per eV per atom."]}, "run_times": {"this_property": ["r²SCAN single point with electric field gradients, 2 runs (10 atoms, spin-polarised): 1.8 min (11×11×11 k-mesh) and 3.9 min (2,646 k-points) on 16 vCPUs (Intel Xeon)."]}}